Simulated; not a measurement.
{"formula": "GeO", "space_group": "Pmn2_1", "property": "Seebeck coefficient against doping and temperature", "of": {"carriers": "electrons"}, "method": {"name": "Boltzmann equation at a constant relaxation time, on r²SCAN's bands with spin–orbit coupling and without rVV10", "program": "The DFT code and BoltzTraP2 26.3.1", "known_error": "In our only tests with gaps over 1 eV in r²SCAN, on three oxides and TiCoSb, whose gaps reach 2.2 eV, it fell short of all 14 measured coefficients, typically by a third."}, "notes": ["BoltzTraP2 interpolated the bands from 517 k-points that symmetry leaves distinct, and misses further points near the edges by about 1 meV.", "Each mass is that of one parabolic band with as many electrons and the same conductivity or Seebeck coefficient.", "The values without an axis are for grains of all orientations side by side.", "While one sign of carrier conducts, the coefficient depends on how the relaxation time changes with energy, and not on its length. The second set of values has scattering in proportion to the density of states, which in doped crystals missed measurements by more, nearly always falling short, and sometimes had the wrong sign.", "The highest power factor is sought among the dopings of 10¹⁷ to 10²¹ per cm³ that give the coefficient the carriers' own sign, and leave the Fermi level within 0.5 eV of the gap.", "Doping only moves the Fermi level in the static crystal's bands, which is crude at 10²¹ per cm³. Phonon drag and polarons are left out, and whether the crystal can be so doped or so heated isn't calculated.", "The remaining notes are on the crystal's structure and ground state.", "The gap in r²SCAN+rVV10 is typically 20 to 30% too narrow, by our tests."], "caution": "Some of these results are doubtful; see the notes after them.", "values": {"net_doping_per_cm3": [1e+18, 1e+19, 1e+20, 1e+21], "seebeck_coefficient_microvolt_per_K": {"300 K": [-514, -320, -146, -36], "600 K": [-610, -412, -221, -72], "900 K": [-659, -465, -270, -106]}, "seebeck_coefficient_with_scattering_by_density_of_states_microvolt_per_K": {"300 K": [-432, -243, -102, -19], "600 K": [-551, -355, -176, -40], "900 K": [-605, -413, -222, -62]}, "seebeck_coefficient_by_axis_microvolt_per_K": {"a": {"300 K": [-520, -325, -151, -37], "600 K": [-614, -417, -225, -73], "900 K": [-665, -468, -273, -107]}, "b": {"300 K": [-509, -315, -142, -35], "600 K": [-604, -407, -216, -69], "900 K": [-654, -460, -266, -102]}, "c": {"300 K": [-511, -317, -144, -37], "600 K": [-608, -411, -220, -75], "900 K": [-657, -465, -271, -109]}}, "conductivity_over_relaxation_time_1e18_per_ohm_m_s": {"300 K": [0.066, 0.66, 6.4, 56], "600 K": [0.062, 0.62, 6.1, 56], "900 K": [0.06, 0.59, 5.9, 55]}, "conductivity_over_relaxation_time_by_axis_1e18_per_ohm_m_s": {"a": {"300 K": [0.077, 0.77, 7.7, 72], "600 K": [0.076, 0.76, 7.6, 71], "900 K": [0.074, 0.74, 7.4, 70]}, "b": {"300 K": [0.061, 0.61, 5.7, 47], "600 K": [0.055, 0.55, 5.4, 46], "900 K": [0.052, 0.52, 5.1, 45]}, "c": {"300 K": [0.06, 0.59, 5.6, 49], "600 K": [0.055, 0.55, 5.4, 49], "900 K": [0.053, 0.52, 5.2, 49]}}, "undoped_seebeck_coefficient_microvolt_per_K": {"600 K": -76, "900 K": -60}, "undoped_seebeck_coefficient_with_scattering_by_density_of_states_microvolt_per_K": {"600 K": 194, "900 K": 128}, "undoped_seebeck_coefficient_by_axis_microvolt_per_K": {"a": {"600 K": -585, "900 K": -445}, "b": {"600 K": -142, "900 K": -99}, "c": {"600 K": 322, "900 K": 234}}, "undoped_conductivity_over_relaxation_time_1e18_per_ohm_m_s": {"600 K": 4.7e-05, "900 K": 0.0051}, "undoped_conductivity_over_relaxation_time_by_axis_1e18_per_ohm_m_s": {"a": {"600 K": 4.2e-05, "900 K": 0.0045}, "b": {"600 K": 4e-05, "900 K": 0.0042}, "c": {"600 K": 6e-05, "900 K": 0.0065}}, "undoped_carriers_of_each_sign_per_cm3": {"600 K": 410000000000000.0, "900 K": 4.5e+16}, "fermi_level_above_the_conduction_band_bottom_eV": {"300 K": [-0.08, -0.02, 0.06, 0.29], "600 K": [-0.23, -0.11, 0.03, 0.28], "900 K": [-0.4, -0.22, -0.03, 0.27]}, "conductivity_mass_in_electron_masses": {"300 K": [0.43, 0.43, 0.44, 0.5], "600 K": [0.45, 0.45, 0.46, 0.51], "900 K": [0.47, 0.47, 0.48, 0.52]}, "seebeck_mass_in_electron_masses": {"300 K": [1.2, 1.2, 1.3, 1.2], "600 K": [1.2, 1.2, 1.2, 1.2], "900 K": [1.2, 1.2, 1.2, 1.3]}, "highest_power_factor_over_relaxation_time_1e10_W_per_m_K2_s": {"300 K": 14, "600 K": 34, "900 K": 62}, "doping_at_that_power_factor_per_cm3": {"300 K": 1e+20, "600 K": 3e+20, "900 K": 7e+20}, "seebeck_coefficient_at_that_power_factor_microvolt_per_K": {"300 K": -136, "600 K": -144, "900 K": -130}, "gap_of_these_bands_eV": 1.25}, "structure": {"cell": {"a": 2.962, "b": 4.49, "c": 4.608}, "sites": [["Ge", "2a", 0, 0.2353, 0], ["O", "2a", 0, 0.988, 0.3402]], "relaxed_in": "r²SCAN+rVV10", "starting_structure": "a calculated one from the Alexandria database"}, "ground_state": {"method": "r²SCAN+rVV10", "program": "dft", "energy_above_hull_meV_per_atom": 212, "magnetic_order": "none"}, "notes_on_the_results": {"notes": ["The bands have a gap of 1.25 eV, against a gap of 1.26 eV without spin–orbit coupling.", "Within 0.3 eV of their bottom, the conduction bands have minima at a point near k = (0.5, 0.15, 0.36) (4 valleys, in one spin–orbit branch), at a point near k = (0.5, 0.14, 0.36) (4 valleys, in one spin–orbit branch, 0.03 eV higher), at the zone-boundary point k = (0.5, 0, 0.5) (one valley, 0.15 eV higher) and at a point near k = (0.37, 0.5, 0) (2 valleys, in one spin–orbit branch, 0.25 eV higher). Here k is in the reciprocal axes of the conventional cell. Valleys with a barrier of under 15 meV between them count as one. Where the coupling parts the spins, a valley that is named for a point may lie beside it.", "The undoped values hang on the gap, and the coefficient above all on the assumption that electrons and holes have the same relaxation time. At 600 and 900 K the two sets disagree even in its sign, so the bands alone don't settle it. At 600 and 900 K they hold only for a perfect crystal, since a real one's defects can outnumber so few carriers. At 600 K the coefficient can be tens of μV/K off, since the sums count no state over 18 kT from the Fermi level. At 300 K the gap is too wide for the sums to give them.", "The remaining notes are on the crystal's structure and ground state.", "Another structure of this formula, one built by analogy with a form of PbO, in space group Pca2_1, lies 42 meV per atom below the crystal."]}, "run_times": {"this_property": ["r²SCAN single point, 2 runs (4 atoms): 5 s (144 k-points) and 8 s (616 k-points) on 4 vCPUs (AMD EPYC).", "r²SCAN single point with band energies, 3 runs (4 atoms, 144 k-points): from 5 s (bands at 31 k-points) to 12 s (bands at 178 k-points) on 4 vCPUs (AMD EPYC), summing to 22 s.", "r²SCAN+SOC single point with band energies (4 atoms, 144 k-points, bands at 120 k-points): 31 s on 4 vCPUs (Intel Xeon).", "r²SCAN+SOC single point with band energies, 2 runs (4 atoms, 144 k-points): 5 s (bands at 221 k-points) and 6 s (bands at 216 k-points) on 16 vCPUs.", "BoltzTraP2, band interpolation and Boltzmann transport (4 atoms, 6 bands, 517 irreducible k-points): 14 s on 4 vCPUs (AMD EPYC).", "BoltzTraP2, band interpolation and search for valleys (4 atoms, 6 bands, 517 irreducible k-points): 11 s on 4 vCPUs (AMD EPYC).", "Together these used 9.0 vCPU-minutes."]}}